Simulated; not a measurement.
{"material": "amorphous In₅₉Zn₃₀Ga₁₁ oxide", "family": "amorphous oxide semiconductors", "design": {"base": "In", "second": "Zn", "second_percent": 30, "third": "Ga", "third_percent": 11, "fourth": null, "fourth_percent": 0}, "nominal_atomic_percent": {"Ga": 4.68, "In": 25.11, "O": 57.45, "Zn": 12.77}, "method": "One cell of this glass, which learned potentials quenched from the melt and DFT then relaxed. One cell's values scatter about the glass's. Springs kept the hot anions from pairing. So fast a quench leaves more disorder than a real glass has, and the composition may really crystallise or unmix. VASP then calculated the cells in r²SCAN+rVV10 at one k-point, without spin. A cell counts as relaxed if no force is over 0.15 eV/Å. A learned potential proposes how the ions follow a strain or a field, and directions in which it slides are pinned. That can leave one cell's modulus a fifth too high. The moduli are Voigt's averages, an upper bound. Neighbours are counted within 1.32 times the cation's usual distance to its three nearest anions, and their means are over the cations. The mean bond length averages each kind of bond's median. The formation energy is from the elements' crystals and molecules, whose runs had their own cutoff and k-meshes, with no correction. The electrons' responses are plain r²SCAN's. ε∞ is from our DFT code, by perturbation theory on a 3×3×3 mesh, with the cells as VASP had relaxed them. The ions' part of κ is VASP's, with Born charges from a finite field at one k-point. The spectrum is VASP's, of independent electrons on a 3×3×3 mesh, with the empty bands raised by HSE06's shift. Tauc's line is fitted where α is 30,000 to 200,000 per cm, and no gap is given where it ends well below the cells' lowest transitions. The index is at 633 nm, from our DFT code's ε∞, with that spectrum's dispersion.", "check_against_measurements": {"summary": "Against measurements on dense films and bulk glasses of oxides and oxynitrides, this method's mean error, and its root-mean-square error in a change, were: density 1% low and 5% (45 cases); Young's modulus 18% low and 21% (29 cases); index 1% high and 3% (34 cases); dielectric constant κ 3% low and 37% (76 cases); Tauc gap 13% low and 23% (31 cases, and 1 with no value). Over amorphous materials of all sorts, they were 1% high and 2% for 50 bond lengths, and 1% high and 13% for 53 coordination numbers. No formation energy or thermal conductivity was compared. Those cases had ε∞ from VASP's finite field at one k-point, so the index and κ with our DFT code's ε∞ haven't been compared with measurements.", "properties": {"density": {"bar": "met", "least_change_taken_as_resolved": "12%"}, "Young's modulus": {"bar": "missed, with an error in a change of 21% (23% among films), against a bar of 11% and 64% for predicting no change", "least_change_taken_as_resolved": "26%"}, "refractive index": {"bar": "missed, with an error in a change of 4.1% among films, against a bar of 3.5% and 19% for predicting no change", "least_change_taken_as_resolved": "7%"}, "dielectric constant κ": {"bar": "missed, with an error in a change of 37% (45% among films), against a bar of 15% and 90% for predicting no change", "least_change_taken_as_resolved": "57%"}, "mean bond length": {"bar": "missed, with an error in a change of 2.7% among films, against a bar of 2% and 22% for predicting no change", "least_change_taken_as_resolved": "4%"}, "mean coordination number": {"bar": "missed, with an error in a change of 13% (15% among films), against a bar of 10% and 69% for predicting no change", "least_change_taken_as_resolved": "17%"}}}, "atoms_in_the_cell": {"Ga": 5, "In": 25, "O": 57, "Zn": 12}, "density_g_per_cm3": 6.158, "youngs_modulus_gpa": 91.433, "mean_coordination": 4.929, "mean_bond_length_angstrom": 2.092, "formation_energy_ev_per_atom": -1.718, "static_dielectric_constant": 13.778, "refractive_index": 2.14, "bulk_modulus_gpa": 81.616, "shear_modulus_gpa": 34.811, "electronic_dielectric_constant": 4.272, "hse06_gap_between_levels_at_gamma_ev": 2.07, "failures": [], "structure_from_the_learned_potential": {"cubic_cell_side_angstrom": 11.02, "positions_angstrom": {"Ga": [[2.671, 3.262, 6.643], [4.866, 3.693, 1.706], [5.248, 8.796, 0.631], [5.366, 4.344, 7.271], [3.973, 4.43, 9.725]], "In": [[0.485, 5.285, 6.242], [7.277, 3.857, 10.314], [0.674, 2.063, 4.0], [8.93, 10.749, 4.914], [2.848, 10.891, 5.435], [5.801, 3.98, 4.329], [0.637, 10.042, 10.444], [5.836, 10.02, 6.704], [7.789, 1.987, 2.624], [6.018, 9.674, 3.356], [2.124, 7.352, 0.43], [7.64, 6.483, 1.82], [9.33, 6.78, 10.117], [0.033, 8.211, 5.162], [0.616, 4.429, 9.646], [7.162, 1.411, 7.933], [9.68, 1.476, 10.194], [6.753, 7.216, 5.352], [9.003, 9.102, 7.946], [10.233, 3.487, 1.585], [9.031, 9.62, 1.784], [1.97, 5.155, 3.654], [6.205, 7.136, 8.925], [4.974, 0.937, 10.888], [3.562, 7.794, 5.714]], "O": [[0.484, 6.42, 10.254], [0.286, 2.775, 10.921], [6.683, 1.633, 10.051], [2.222, 1.385, 6.767], [2.143, 8.536, 9.632], [7.725, 1.192, 5.82], [6.9, 3.695, 8.169], [6.152, 5.134, 2.393], [1.145, 3.529, 2.467], [10.27, 8.672, 9.492], [3.421, 0.195, 9.77], [1.517, 6.565, 2.209], [5.311, 8.784, 9.826], [4.143, 7.388, 1.036], [10.9, 6.24, 4.338], [9.571, 4.402, 6.086], [8.115, 6.88, 3.893], [0.226, 0.469, 9.065], [9.401, 7.674, 1.136], [9.464, 4.687, 9.551], [4.801, 5.634, 8.576], [8.451, 2.728, 0.67], [5.542, 7.875, 6.943], [9.176, 2.119, 8.294], [6.324, 5.263, 5.908], [3.72, 2.11, 1.211], [2.492, 4.599, 10.736], [5.698, 2.372, 2.809], [10.063, 9.667, 6.308], [10.309, 9.553, 3.526], [10.509, 1.312, 5.553], [8.169, 7.218, 8.291], [5.241, 0.855, 7.281], [3.863, 3.214, 8.337], [1.943, 9.047, 4.708], [1.321, 4.105, 7.75], [7.887, 3.533, 4.078], [6.794, 8.513, 1.69], [4.991, 7.739, 4.089], [0.116, 7.164, 7.015], [7.325, 6.066, 10.698], [1.389, 9.261, 1.162], [2.085, 0.601, 3.534], [2.498, 6.093, 5.529], [3.568, 9.557, 6.935], [9.893, 10.877, 0.422], [7.793, 10.916, 2.951], [9.895, 1.922, 2.935], [7.161, 9.361, 5.169], [4.645, 10.88, 4.347], [9.401, 5.225, 2.156], [1.512, 3.638, 5.146], [3.869, 4.611, 3.011], [5.267, 3.954, 10.958], [4.969, 10.487, 1.424], [4.378, 3.533, 5.883], [7.401, 10.302, 8.122]], "Zn": [[8.827, 4.122, 7.812], [4.639, 6.453, 2.642], [8.948, 2.624, 5.513], [1.256, 9.869, 2.939], [2.074, 2.982, 0.834], [3.672, 9.465, 8.939], [9.018, 5.207, 4.264], [10.665, 6.724, 2.311], [3.629, 1.251, 8.211], [0.099, 1.051, 7.313], [4.043, 0.922, 2.797], [0.806, 7.635, 8.649]]}}, "structure_relaxed_by_dft": {"cubic_cell_side_angstrom": 10.985, "positions_angstrom": {"Ga": [[2.657, 3.246, 6.624], [4.844, 3.673, 1.697], [5.229, 8.764, 0.637], [5.343, 4.33, 7.246], [3.95, 4.435, 9.698]], "In": [[0.482, 5.268, 6.224], [7.264, 3.865, 10.287], [0.679, 2.048, 3.975], [8.914, 10.73, 4.883], [2.816, 10.844, 5.433], [5.786, 3.968, 4.315], [0.685, 10.02, 10.398], [5.807, 10.029, 6.624], [7.758, 1.973, 2.61], [6.008, 9.635, 3.351], [2.126, 7.292, 0.408], [7.617, 6.464, 1.814], [9.297, 6.776, 10.076], [0.016, 8.19, 5.131], [0.602, 4.418, 9.622], [7.125, 1.412, 7.921], [9.65, 1.464, 10.153], [6.758, 7.201, 5.353], [8.978, 9.09, 7.911], [10.198, 3.472, 1.574], [9.012, 9.596, 1.763], [1.958, 5.142, 3.645], [6.186, 7.133, 8.885], [4.951, 0.928, 10.86], [3.555, 7.762, 5.706]], "O": [[0.464, 6.402, 10.217], [0.296, 2.758, 10.879], [6.671, 1.607, 10.037], [2.185, 1.376, 6.751], [2.159, 8.473, 9.582], [7.669, 1.18, 5.803], [6.876, 3.684, 8.151], [6.141, 5.104, 2.383], [1.137, 3.522, 2.458], [10.242, 8.663, 9.461], [3.361, 0.182, 9.789], [1.527, 6.55, 2.204], [5.316, 8.79, 9.797], [4.138, 7.336, 1.016], [10.877, 6.208, 4.318], [9.536, 4.393, 6.064], [8.109, 6.867, 3.884], [0.25, 0.478, 9.03], [9.37, 7.655, 1.121], [9.41, 4.663, 9.542], [4.768, 5.639, 8.538], [8.42, 2.718, 0.665], [5.519, 7.871, 6.915], [9.151, 2.107, 8.252], [6.308, 5.255, 5.89], [3.703, 2.1, 1.199], [2.475, 4.63, 10.725], [5.668, 2.336, 2.807], [10.051, 9.659, 6.283], [10.286, 9.515, 3.502], [10.461, 1.308, 5.515], [8.149, 7.193, 8.233], [5.191, 0.858, 7.308], [3.826, 3.204, 8.318], [1.934, 9.002, 4.687], [1.304, 4.096, 7.735], [7.861, 3.518, 4.056], [6.781, 8.482, 1.685], [4.983, 7.716, 4.078], [0.071, 7.14, 6.984], [7.284, 6.073, 10.653], [1.429, 9.223, 1.142], [2.109, 0.598, 3.521], [2.501, 6.054, 5.533], [3.525, 9.522, 6.927], [9.897, 10.845, 0.421], [7.769, 10.875, 2.931], [9.866, 1.895, 2.914], [7.174, 9.329, 5.148], [4.657, 10.814, 4.411], [9.37, 5.211, 2.136], [1.498, 3.619, 5.131], [3.854, 4.589, 3.016], [5.256, 3.936, 10.912], [4.938, 10.454, 1.458], [4.369, 3.501, 5.851], [7.362, 10.27, 8.078]], "Zn": [[8.797, 4.123, 7.784], [4.616, 6.427, 2.642], [8.904, 2.615, 5.503], [1.282, 9.81, 2.916], [2.064, 2.964, 0.827], [3.676, 9.437, 8.902], [9.001, 5.182, 4.239], [10.635, 6.718, 2.297], [3.56, 1.236, 8.221], [0.081, 1.051, 7.281], [4.04, 0.909, 2.814], [0.804, 7.618, 8.595]]}}, "run_times": ["r²SCAN response to a field in our DFT code, 4 runs (99 to 101 atoms): 27 to 29 s each on one H100."]}